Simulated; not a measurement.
{"formula": "Cu2Au4Al", "space_group": "I4/mmm", "property": "Mössbauer parameters", "of": {"nucleus": "197Au"}, "method": {"name": "r²SCAN", "program": "dft", "known_error": "Those of linear gold(I) were 11 to 38% too small, and those of square-planar gold(III) up to 1.9 mm/s off, most of all where the measured one is near zero."}, "notes": ["Spin–orbit coupling is left out, which can move the gradients at and beside Au. In our tests it moved some heavy elements' by next to nothing, and Bi's in Bi₂Se₃ by over half."], "values": {"sites": {"Au": {"isomer_shift_mm_per_s": null, "quadrupole_splitting_mm_per_s": 1.66, "Vzz_1e21_V_per_m2": 14.7, "asymmetry": 0.6, "Vzz_axis": "at 57° to its shortest bond (to Cu)"}}}, "structure": {"cell": {"a": 5.76, "c": 6.907}, "sites": [["Cu", "4c", 0, 0.5, 0], ["Au", "8f", 0.25, 0.25, 0.25], ["Al", "2a", 0, 0, 0]], "relaxed_in": "r²SCAN", "starting_structure": "a calculated one from the Alexandria database"}, "ground_state": {"method": "r²SCAN", "program": "dft", "energy_above_hull_meV_per_atom": 22, "magnetic_order": "none"}, "notes_on_the_results": {"notes": ["The parameters are for atoms at rest. Velocities are for the γ ray of 77.3 keV. The splitting has the sign of eQVzz, for the ground level's tabulated quadrupole moment Q of +547 mb (Stone, IAEA, INDC(NDS)-0833, 2021).", "At Au the isomer shift comes out as +2.07 mm/s.", "By Löwdin's projections in the DFT code, Au's d orbitals hold 9.72 electrons, and dxy + dx²−y² − (dxz + dyz)/2 − dz² is −0.07, with z along the axis of Vzz. These counts move charge from anions to cations, so they compare only between sites with like neighbours, and to about 0.03 electron. A positive imbalance makes Vzz more positive, but uneven p orbitals, which aren't counted, often outweigh it.", "The isomer shift is against a source in Pt, from the density at the nucleus by a straight line that is fitted to the measured shifts of 12 sites. It misses those by nearly a fifth of their range, so the shift isn't given as a value."]}, "run_times": {"this_property": ["r²SCAN single point with electric field gradients (7 atoms, 15×15×15 k-mesh): 39 s on 4 vCPUs (Intel Xeon).", "r²SCAN single point with electric field gradients on a coarser k-mesh as a check (7 atoms, 12×12×12 k-mesh): 34 s on 4 vCPUs (Intel Xeon).", "r²SCAN single point (7 atoms, 9×9×9 k-mesh): 17 s on 4 vCPUs (AMD EPYC).", "Together these used 6.0 vCPU-minutes."]}}